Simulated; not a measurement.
{"film": "amorphous In–Zn oxide (In:Zn = 1:5)", "defect": "an oxygen vacancy", "method": "Plane-wave PAW DFT in VASP 6.6.1, with the potentials In_d, Ga_d_GW, Zn, O and H, at 450 eV, in a periodic amorphous cell of about 72 metal atoms, made self-consistent at the one k-point (¼, ¼, ¼). Each run begins with a rough one in PBEsol, which in a charged cell gives a BRMIX warning, as it starts from neutral atoms. Every run is a single point at a structure that r²SCAN relaxed in our DFT code, in a cell that a learned potential had quenched. A defect's structure is a minimum from a search about one site. It needn't be the lowest there, nor its charge the stable one. The cell has one defect for about 100 O, and a uniform background cancels any charge. Its O are matched to the perfect film's by the least movement, which also names any vacant site, and a distance from the defect is from the nearest of that site and its H. The O K edge is the absorption of X-rays by one O's 1s electron, in the dipole approximation, as the mean of three polarisations. The cell is made self-consistent, without spin, with a whole 1s electron or half of one taken from that O and from the cell, in the meta-GGA r²SCAN or LAK. With that density held, the empty levels are found at four special k-points. A line's energy is its level, plus the cost in total energy of the whole hole in the same functional, plus one constant for each method, which puts crystalline ZnO's highest peak at 537.6 eV, the median of seven published spectra, which span 1.1 eV. Lines are Gaussians, 1 eV wide at half height, and there are no vibrations or excitations of a second electron. Everything is for 528 to 548 eV. The edge is where the cross-section first reaches 0.25 Mb, the mean energy is weighted by it, and a peak is a maximum that stands out by 3% of the highest. An initial-state shift is the depth of r²SCAN's 1s level with no hole, less the mean in the perfect cell. For that, the levels of the half of the atoms that lie furthest from the defect are aligned with the perfect cell's. The O is the hydroxyl's, or at a vacancy the one within 4 Å whose level the vacancy changes most, up or down. It's compared with the O at the same site of the perfect film. A film's spectrum would be the mean over all its O. In, Ga and Zn count as bonded to O within 2.65, 2.35 and 2.5 Å, and to H within 2.45, 2.2 and 2.25, and H to O within 1.3.", "film's_making": "The film is modelled by 6 cubic, periodic and stoichiometric cells of 150 atoms, with no surface and no hydrogen of their own. A learned potential cooled each from a melt, at 30 K/ps from 1,900 to 700 K, at no pressure. Most compositions were cooled more slowly, but those like this one then tend to crystallise. 2 more of this film's cells were dropped for beginning to crystallise. r²SCAN relaxed the cells to zero pressure, though a cube keeps a shear stress of about 1 GPa, and aged them: it put a vacancy (neutral, and +2) or a proton at each O, or a hydride beside each metal atom, relaxed, undid that and relaxed again, and kept any form that was over 0.04 eV lower with no O–O or metal–metal bond. A wider search can still find lower ones. A sputtered or ALD film isn't made so, and its structure may differ.", "known_errors": "At three sites in r²SCAN with a whole hole, a 3×3×3 mesh in place of the four k-points changed the cross-section by 1% on average, and moved the edge and peaks by at most 0.1 eV, though a faint peak can come or go. No larger cell was tried, and no second code has repeated a spectrum.", "lab_check": "Six measured peaks of crystalline β-Ga₂O₃, In₂O₃ and Mg(OH)₂ were compared with our nearest ones. On the scale that we had fixed beforehand, from the highest peaks of ZnO and MgO, r²SCAN's with a whole hole were 1.0 eV off on average, or 30% of the peaks' spacing, which misses our bar of 15%. That matched different peaks of MgO, so after seeing the spectra we set the scale here on ZnO alone. On it the miss is 0.5 eV (15%) with a whole hole in either functional, which is no fresh test. Half a hole does as well on the oxides, but gives no separate first peak in the hydroxide. The heights weren't checked, and we found no measured spectrum of a film like these or of a defect.", "series": "O K edges: oxygen vacancies in amorphous In–Zn oxide (In:Zn = 1:5)", "cell": {"name": "cell 4, site 113", "atoms_with_no_defect": "In12 Zn60 O78", "side_Å": 12.29, "film's_density_g/cm³": 5.92}, "charge": "0", "metals_about_the_vacant_site_in_the_perfect_film": "Zn4", "atoms_within_4_Å_of_the_defect_or_described_below,_by_their_numbers_in_this_cell,_xyz_in_Å": "the vacant site: 0.00 0.00 0.00; Zn 34: 1.31 0.64 0.55; Zn 46: 0.28 -0.11 -1.67; Zn 70: -1.14 1.39 -0.40; Zn 39: -2.01 -1.15 0.94; O 112: -2.56 -0.01 -0.50; O 124: 1.15 0.72 2.51; O 100: -0.67 -2.57 1.05; O 137: -0.80 -1.62 -2.31; O 73: -1.49 -0.03 2.54; In 2: 0.25 -1.25 2.70; O 108: 2.96 -0.51 0.30; O 128: -0.98 1.81 -2.28; O 130: 1.58 2.67 0.05; O 102: -1.43 2.71 0.95; O 145: 1.77 0.52 -2.69; Zn 63: -0.49 -3.16 -1.14; Zn 31: 2.39 1.98 -1.57; In 10: -0.70 2.03 2.87; Zn 40: 2.69 -2.29 -0.86; Zn 69: -2.77 -1.27 -2.04", "about_this_form": ["In r²SCAN this form's highest filled level lies over the conduction edge or within 0.3 eV of it, so in a larger cell the band may take its electrons."], "O": "atom 112", "is": "the most changed O within 4 Å", "neighbours_(and_how_many_O_each_metal_has)": "Zn at 1.90 Å (4 O), Zn at 1.92 Å (4 O), Zn at 2.00 Å (3 O), Zn at 2.00 Å (4 O)", "from_the_defect_Å": 2.61, "in_the_perfect_film": "Zn at 1.88 Å (4 O), Zn at 1.94 Å (5 O), Zn at 1.98 Å (4 O), Zn at 2.01 Å (4 O)", "moved_from_there_Å": 0.19, "initial-state_shift_in_r²SCAN_eV": 0.15, "of_which_the_change_from_the_perfect_film_eV": 0.33, "absorption_in_the_perfect_film": {"cross-section_in_Mb_at_every_0.5_eV_from_528_eV": {"r²SCAN, whole hole": "0.00 0.00 0.00 0.00 0.00 0.02 0.05 0.12 0.24 0.40 0.63 0.81 0.79 0.64 0.58 0.63 0.66 0.76 0.91 0.95 0.93 0.92 0.80 0.72 0.77 0.75 0.66 0.56 0.50 0.44 0.38 0.35 0.35 0.37 0.40 0.38 0.34 0.30 0.31 0.35 0.36", "r²SCAN, half a hole": "0.00 0.00 0.00 0.00 0.02 0.05 0.10 0.17 0.28 0.44 0.65 0.78 0.73 0.61 0.60 0.62 0.66 0.80 0.95 1.00 1.07 1.08 0.95 0.91 0.95 0.93 0.84 0.77 0.68 0.57 0.49 0.46 0.45 0.48 0.49 0.44 0.37 0.37 0.41 0.43 0.42", "LAK, whole hole": "0.00 0.00 0.00 0.00 0.01 0.02 0.06 0.14 0.26 0.43 0.66 0.79 0.72 0.58 0.55 0.62 0.64 0.75 0.90 0.91 0.89 0.87 0.76 0.69 0.75 0.74 0.64 0.53 0.48 0.42 0.36 0.33 0.33 0.35 0.38 0.37 0.33 0.29 0.31 0.34 0.36"}, "peaks_in_eV_(and_Mb)": {"r²SCAN, whole hole": "533.7 (0.83), 537.4 (0.95), 540.2 (0.77), 545.1 (0.40)", "r²SCAN, half a hole": "533.6 (0.79), 538.3 (1.10), 540.1 (0.96), 544.9 (0.49)", "LAK, whole hole": "533.5 (0.79), 537.3 (0.92), 540.2 (0.76), 545.1 (0.38)"}, "edge_eV": {"r²SCAN, whole hole": 532.05, "r²SCAN, half a hole": 531.87, "LAK, whole hole": 531.96}, "mean_energy_eV": {"r²SCAN, whole hole": 538.89, "r²SCAN, half a hole": 539.18, "LAK, whole hole": 538.83}}, "absorption_with_the_defect": {"cross-section_in_Mb_at_every_0.5_eV_from_528_eV": {"r²SCAN, whole hole": "0.00 0.00 0.00 0.00 0.00 0.02 0.07 0.14 0.24 0.36 0.59 0.83 0.86 0.73 0.62 0.64 0.68 0.74 0.83 0.93 1.08 1.04 0.82 0.70 0.66 0.61 0.53 0.49 0.48 0.44 0.37 0.32 0.31 0.32 0.34 0.36 0.36 0.31 0.29 0.32 0.36", "r²SCAN, half a hole": "0.00 0.00 0.00 0.00 0.02 0.07 0.13 0.20 0.27 0.41 0.64 0.80 0.80 0.69 0.65 0.66 0.73 0.79 0.87 1.07 1.25 1.17 0.98 0.89 0.87 0.79 0.70 0.69 0.65 0.54 0.45 0.41 0.39 0.40 0.43 0.44 0.38 0.34 0.36 0.40 0.42", "LAK, whole hole": "0.00 0.00 0.00 0.00 0.00 0.03 0.09 0.16 0.26 0.39 0.63 0.82 0.79 0.66 0.59 0.62 0.65 0.72 0.82 0.92 1.05 0.97 0.77 0.67 0.64 0.58 0.50 0.46 0.46 0.42 0.35 0.31 0.30 0.31 0.33 0.35 0.35 0.30 0.28 0.31 0.36"}, "peaks_in_eV_(and_Mb)": {"r²SCAN, whole hole": "533.8 (0.88), 538.2 (1.10), 545.7 (0.37)", "r²SCAN, half a hole": "533.7 (0.82), 538.1 (1.25), 545.3 (0.45)", "LAK, whole hole": "533.6 (0.84), 538.1 (1.06), 545.7 (0.35)"}, "edge_eV": {"r²SCAN, whole hole": 532.06, "r²SCAN, half a hole": 531.87, "LAK, whole hole": 531.97}, "mean_energy_eV": {"r²SCAN, whole hole": 538.72, "r²SCAN, half a hole": 538.94, "LAK, whole hole": 538.66}}, "change_from_the_perfect_film_eV": {"edge": {"r²SCAN, whole hole": 0.01, "r²SCAN, half a hole": 0.0, "LAK, whole hole": 0.02}, "mean energy": {"r²SCAN, whole hole": -0.17, "r²SCAN, half a hole": -0.24, "LAK, whole hole": -0.18}}, "run_times": ["r²SCAN ground state, with core levels and field gradients, in VASP, 2 runs (149 to 150 atoms): 481 to 502 s each on 16 vCPUs (AMD EPYC, Intel Xeon).", "r²SCAN single point with a core hole, and its absorption at that density, in VASP, 2 runs (149 to 150 atoms): 1,118 to 1,578 s each on 16 vCPUs (AMD EPYC).", "r²SCAN single point with half a core hole, and its absorption at that density, in VASP, 2 runs (149 to 150 atoms): 1,070 to 2,346 s each on 16 vCPUs (AMD EPYC, Intel Xeon).", "LAK single point with a core hole, and its absorption at that density, in VASP, 2 runs (149 to 150 atoms): 862 to 1,316 s each on 16 vCPUs (AMD EPYC).", "LAK ground state, with core levels and field gradients, in VASP, 2 runs (149 to 150 atoms): 402 to 732 s each on 16 vCPUs (AMD EPYC)."]}